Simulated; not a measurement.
{"material": "amorphous As₁₉S₄₄Se₃₇", "nominal_atomic_percent": {"As": 19.0, "S": 44.0, "Se": 37.0}, "how_its_cells_were_made": "A learned potential (a NEP) cooled 6 melts of about 100 atoms (starting temperature 1200 K) at 0.7 K/ps, under 0.3 GPa, and another, PET-MAD, annealed them. VASP, in r²SCAN+rVV10 without spin, then relaxed each glass's atoms and volume at 0 K. The melts were cooled under a load, which was chosen to bring six trial glasses near their measured densities. So fast a quench leaves more disorder than a real glass has, and the composition may really crystallise or unmix.", "cell": "Number 5 of 6. One cell's values scatter about the glass's.", "atoms_in_the_cell": {"As": 18, "S": 43, "Se": 36}, "structure": {"method": "A learned potential's quench, last relaxed in r²SCAN+rVV10 by our DFT code.", "cubic_cell_side_angstrom": 14.022, "positions_angstrom": {"As": [[10.23, 5.54, 8.62], [2.03, 9.13, 7.7], [5.91, 13.58, 3.76], [7.13, 4.21, 13.18], [8.7, 0.59, 4.7], [9.92, 6.43, 0.18], [6.9, 4.73, 7.58], [6.91, 9.6, 4.26], [13.55, 6.62, 8.35], [12.62, 13.18, 12.32], [5.73, 6.46, 4.13], [1.16, 11.87, 1.67], [2.13, 12.64, 12.35], [8.98, 2.22, 8.3], [7.73, 11.98, 13.05], [4.79, 0.33, 11.43], [3.71, 10.97, 5.0], [3.31, 4.74, 1.89]], "S": [[11.73, 6.09, 7.04], [5.37, 3.78, 6.08], [8.41, 7.38, 12.78], [5.82, 10.97, 5.76], [11.78, 10.29, 5.17], [6.85, 2.68, 3.06], [12.66, 13.5, 2.48], [13.56, 7.7, 13.07], [3.06, 7.5, 8.89], [9.75, 11.75, 0.07], [12.45, 8.14, 9.64], [0.16, 12.11, 8.28], [3.12, 13.25, 10.37], [0.41, 7.92, 6.7], [3.02, 12.5, 6.64], [3.98, 9.75, 11.87], [4.06, 0.18, 6.33], [12.09, 3.86, 12.95], [10.46, 9.94, 13.44], [1.67, 3.55, 9.28], [7.48, 12.49, 2.48], [12.86, 11.79, 1.48], [12.21, 12.3, 8.81], [4.84, 7.73, 7.89], [3.54, 4.61, 6.32], [0.89, 6.74, 11.74], [5.59, 1.3, 2.26], [13.67, 3.7, 11.66], [6.17, 5.68, 0.56], [8.8, 10.99, 6.59], [8.83, 12.75, 7.64], [1.15, 4.88, 12.48], [9.05, 4.32, 0.33], [9.14, 12.59, 3.71], [1.43, 6.01, 1.97], [10.12, 9.01, 2.5], [1.09, 1.7, 8.58], [7.19, 3.3, 9.34], [5.55, 8.94, 12.87], [1.19, 1.84, 6.55], [11.79, 9.63, 7.04], [12.3, 2.33, 0.3], [0.77, 11.27, 3.87]], "Se": [[6.88, 12.91, 8.75], [4.07, 5.8, 13.9], [4.95, 10.57, 9.97], [10.85, 3.32, 9.33], [3.88, 2.54, 11.85], [8.94, 7.17, 2.28], [8.97, 2.04, 2.79], [6.42, 10.35, 0.31], [0.59, 0.42, 12.78], [8.21, 10.71, 11.04], [7.3, 7.61, 5.61], [3.58, 6.57, 5.13], [10.76, 0.61, 6.01], [6.22, 8.71, 9.38], [11.36, 6.49, 10.58], [10.55, 10.39, 11.3], [2.0, 2.81, 1.11], [3.93, 12.41, 3.07], [0.42, 9.67, 13.07], [11.11, 0.63, 13.59], [5.52, 0.64, 8.0], [12.14, 1.92, 4.56], [13.41, 3.12, 6.08], [3.95, 13.63, 13.59], [0.98, 10.42, 9.52], [11.94, 8.59, 3.7], [7.91, 5.73, 11.43], [13.98, 13.19, 4.45], [3.84, 3.55, 9.72], [8.65, 3.59, 6.33], [0.48, 5.04, 3.68], [9.64, 9.39, 7.81], [1.06, 2.66, 3.19], [5.05, 8.54, 3.06], [12.01, 0.05, 10.14], [1.92, 9.74, 0.92]]}}, "density": {"method": "The volume that VASP's r²SCAN+rVV10 gave after the learned potential's quench.", "known_error": "It was about 4% under the measured density in 32 chalcogenide glasses and films.", "g_per_cm3": 3.35}, "thermal_conductivity": {"method": "Calculated by the harmonic theory of Allen and Feldman, in r²SCAN+rVV10 without spin, by our plane-wave PAW DFT code. That relaxed the cell's atoms again at its volume, to 0.003 eV/Å, and found its force constants by perturbation theory, at 300 eV and Γ. They were interpolated to 4×4×4 wavevectors, with the long-ranged forces of the Born charges. A mode's diffusivity sums its couplings to the others by the heat flux, and we gave that sum's delta function a Gaussian's standard deviation of 0.52 meV, which is four spacings of the lower half of the modes. The modes have Bose–Einstein statistics, and the structure is frozen at every temperature. Anharmonicity, the long free paths of sound waves, any electrons' heat and a film's interfaces are left out.", "known_error": "It usually reads low, and it failed its check on changes. For about 35 chalcogenide glasses and films at room temperature, it gave a median of about 0.75 of the measured value, and 0.6 to 1.15 for eight in ten. Most bulk selenides read about 0.7, as did Ge₂Sb₂Te₅, the best-measured film, while one laboratory's films and two Te-rich glasses mostly read high. It followed the changes among bulk Ge–Ga–Se glasses, but among like tellurides it did worse than assuming none. Other temperatures are unchecked, and many such glasses soften or crystallise below 600 K.", "at_300_k_w_per_m_k": 0.119, "along_x_y_and_z_at_300_k_w_per_m_k": [0.133, 0.117, 0.106], "by_temperature_w_per_m_k": {"100 K": 0.11, "150 K": 0.115, "200 K": 0.117, "250 K": 0.118, "300 K": 0.119, "400 K": 0.119, "500 K": 0.12, "600 K": 0.12}}, "dielectric_response": {"method": "Perturbation theory in r²SCAN+rVV10 by our DFT code, on one shifted k-point, with the ions' part from the harmonic modes at Γ. One soft mode can dominate that part in a cell.", "known_error": "These weren't checked against measurements, and defect levels in a quenched cell's gap can inflate them. In 99 chalcogenide cells the electronic constant was a median 6% above that of a method in VASP, and the static one 9%.", "electronic_dielectric_constant": 6.23, "static_dielectric_constant": 7.59, "mean_born_charges_e": {"As": 1.55, "S": -0.36, "Se": -0.34}}, "run_times": ["r²SCAN+rVV10 relaxation, perturbation theory with a field and Allen–Feldman sums in our DFT code (97 atoms): 738 s on 16 vCPUs (AMD EPYC)."]}